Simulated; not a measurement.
{"property": "capture of carriers at a defect's level", "host": "α-quartz SiO₂", "formula": "SiO2", "space_group": "P3_221", "defect": "Cr on a site of Si", "symbol": "Cr_Si", "level": "(+1/0)", "series": ["Capture at the levels of Cr_Si in α-quartz SiO₂", "Capture at the (+1/0) level of Cr_Si in α-quartz SiO₂, alone and with a neighbouring defect", "Capture at the (+1/0) level of defects on a site of Si in α-quartz SiO₂", "Capture at the (+1/0) level of Cr on a cation's site, in several hosts"], "method": "Every value is calculated by DFT, and not measured, in our plane-wave PAW DFT code. Each is under its method's name: the screened hybrid HSE06; DD-r²SCAN, which is r²SCAN with a share of 1/ε∞ = 0.417 of unscreened exact exchange; the middle-range hybrid HISS; or plain r²SCAN, whose gap is too narrow. The cell has 144 sites, on r²SCAN's lattice, with one mean-value k-point and smooth cutoffs centred on 510 eV (HSE06 and HISS) and 540 eV (DD-r²SCAN and r²SCAN). Each charge's start came from a search of many sites, shapes and spins in r²SCAN and HSE06. HSE06 relaxed those starts. To find two states that a downhill path joins, one charge's structure is then given the other charge and relaxed. Each method relaxed both states at those spins, and followed each along the line through the minima, with closed shells kept unpolarised. Lower electronic states were searched for at both minima's structures, and not at the other points. The points take a looser SCF tolerance than the default, which moved a test's energy by under 0.2 meV. Where the carrier leaves its orbital on the defect, the difference of the two curves is extended as a straight line. Levels have Kumagai and Oba's correction (Phys. Rev. B 89, 195205), and count from that method's own band edges. The ions beyond the cell are added, as a second vibration that a point charge displaces, to the relaxation energies, Huang–Rhys factors, light, barriers and cross-sections. Cross-sections follow Alkauskas, Yan and Van de Walle (Phys. Rev. B 90, 075202), on each method's anharmonic curves. All take HSE06's electron–phonon coupling with the bands within 26 meV of the edge, uncorrected for the cell's charge, and a point charge's Sommerfeld factor at HSE06's harmonic mean mass. That analysis is by our own code. There is no spin–orbit coupling, dispersion term, vibrational entropy or narrowing of the gap by vibrations.", "lab_check": {"result": "This kind missed most of the marks that were set before it was compared with measurements. Only its levels passed. The figures are HSE06's, mostly for Si, Ge and GaN, and no gate oxide or silicon nitride was checked.", "levels": "Passed in HSE06 and DD-r²SCAN, and missed in the other two. 55 of 57 were found, and missed by 0.13 eV on average (10% of the gap), and by up to 0.67. DD-r²SCAN's missed by 0.13, HISS's by 0.18 and r²SCAN's by 0.28. Differences within a host missed by 0.14 eV, which is 90% of their mean size, though those over 0.2 eV had the right sign in 93% of pairs. The only three in oxides (Ga₂O₃ and ZnO) were all about 0.4 eV too shallow (34 to 71% of their depth). HSE06's gaps of GaN and AlN are 8% too narrow, and the other hybrids' 5 to 16% too wide. Oxides' gaps may be further off.", "relaxation_energies": "Missed. 20 were too large by 0.17 eV on average (53% of the measured mean), as an offset and not a factor, and the other hybrids' were larger still. In GaN about 0.07 eV of that comes from how the measured ones are defined. Changes within a host were good to 28%, and those over 0.1 eV had the right sign in 96% of pairs. Ten phonon energies were 37% too low, largely as they leave out the ions beyond the cell.", "light": "Missed. All 16 energies were too low, by 0.45 eV on average (17%; DD-r²SCAN's missed by 12% and HISS's by 11%) and by up to 1.3 in ZnO, though changes over 0.2 eV within a host all had the right sign. Ten widths in GaN were within 11% on average, but their order was unreliable.", "cross_sections": "Missed badly. 30 of 44 got a value. The 16 that release under three times their relaxation energy were off by a median factor of 10, and by up to 10⁵. The other 14 were off by a median factor of about 6,000, and by up to 10¹⁰ or more, nearly all too low, as were all 7 at attractive centres.", "barriers": "Missed. The cross-sections' own had a value for only 11, which missed by 0.02 eV on average, or as much as their size. Of the 16 classical barriers on the curves, 8 were under 0.1 eV, and the rest were 0.12 to 2.3 eV. So a high barrier or a small cross-section here doesn't show that the real capture is slow."}, "known_error": "A random sample, of 69 levels of 25 defects, was repeated in HSE06 in a cell about twice as large, at one k-point. In gaps over 2 eV the levels moved by 0.3% of the gap on average, the relaxation energies by 1.5% of their mean and the barriers by 5% of theirs. In narrower gaps those were 1.3%, 7% and 27%, the last mostly in a few cases. Cross-sections typically moved under twofold, but at worst by over 10⁵ (in Ge). By the later, fuller set of those repeats, about one in nine distances between the minima, and one in seven Huang–Rhys factors, moved by 10% or more. Searching 26 crossings in all coordinates changed their barriers by about 20% of their mean, and lowered 5 by over 0.1 eV. In a small cell, VASP's HSE06 repeated 172 sums of the two relaxation energies to 0.3% of their mean in the wider gaps, and to 0.5% in the narrower. In one more it ended in another electronic state, and was 55% higher. A barrier that rests on an extended curve is rough. Searching 47 defects again, with three times the random moves, found a state that was over 0.1 eV lower at 5 of their 154 stable charges (3%), all in oxides.", "definitions": "Q is the mass-weighted distance along the straight line from the higher charge's minimum (x = 0) to the lower's (x = 1). A charge's relaxation energy is its energy at the other's structure above its own minimum. Its phonon energy is from the cell's curvature along Q about that minimum, and its Huang–Rhys factor counts the phonons in its relaxation. A barrier on the curves is the least classical energy at which the two states meet, with the carrier at its band's edge. Tunnelling or a crossing off the line can make a real activation energy far lower, and a repulsive centre's field adds to it. Marcus's is (released − λ)²/4λ, for the mean relaxation energy λ, where the two are within twofold. A capture is inverted if it releases more than the final charge's relaxation energy. Light's energies are vertical ones, between the level and that band's edge. They're given where they lie in the gap and both charges keep the carrier on the defect, and don't show that it glows. A width is at half height, for a Gaussian. It takes one vibration along the line for all those in the cell, and so is narrower than they would give wherever soft and stiff ones both take part. A cross-section is for direct capture by many phonons alone, into one final structure, and is the coefficient over √(3kT/m), with the density-of-states mass. It leaves out capture through excited or hydrogen-like states, other vibrations, Auger capture and light, so a real one can be far larger. The carrier is taken to be in its band, though many oxides trap holes by themselves. A host's atom between the sites, with an empty site beside it, has sometimes just swung aside by about 1 Å, with its bonds whole. A small v is a vacancy.", "notes_with_values_in_HSE06_unless_they_name_another_method": ["Some of these results are doubtful; see the notes after them."], "band_gap_eV": {"HSE06": 7.82, "DD-r²SCAN": 10.58, "HISS": 8.97, "r²SCAN": 6.61}, "level_above_valence_band_eV": {"HSE06": 1.58, "DD-r²SCAN": 2.27, "HISS": 1.75, "r²SCAN": 1.24}, "distance_between_the_minima_u½Å": {"HSE06": 1.46, "DD-r²SCAN": 1.56, "HISS": 1.53, "r²SCAN": 1.4}, "longest_move_of_an_atom_Å": {"HSE06": 0.09, "DD-r²SCAN": 0.11, "HISS": 0.11, "r²SCAN": 0.09}, "part_of_each_relaxation_energy_from_ions_beyond_the_cell_eV": 0.33, "states": [{"charge": 1, "net_spin_μB": 1, "structure_in_HSE06": "One Cr lies on a 4-fold site of Si, with 4 O at 1.67 to 1.68 Å.", "relaxation_energy_eV": {"HSE06": 1.1, "DD-r²SCAN": 1.24, "HISS": 1.2, "r²SCAN": 0.97}, "phonon_energy_meV": {"HSE06": 56, "DD-r²SCAN": 57, "HISS": 57, "r²SCAN": 53}, "Huang_Rhys_factor": {"HSE06": 16.0, "DD-r²SCAN": 19.0, "HISS": 18.0, "r²SCAN": 15.0}}, {"charge": 0, "net_spin_μB": 2, "structure_in_HSE06": "One Cr lies on a 4-fold site of Si, with 4 O at 1.74 Å.", "relaxation_energy_eV": {"HSE06": 1.17, "DD-r²SCAN": 1.31, "HISS": 1.27, "r²SCAN": 1.06}, "phonon_energy_meV": {"HSE06": 57, "DD-r²SCAN": 57, "HISS": 58, "r²SCAN": 55}, "Huang_Rhys_factor": {"HSE06": 17.0, "DD-r²SCAN": 20.0, "HISS": 19.0, "r²SCAN": 16.0}}], "electron_capture": {"reaction": "Cr_Si(+1) + e⁻ → Cr_Si(0)", "centre": "attractive", "energy_released_eV": {"HSE06": 6.24, "DD-r²SCAN": 8.31, "HISS": 7.22, "r²SCAN": 5.37}, "barrier_on_the_curves_eV": {"HSE06": "over 2.5", "DD-r²SCAN": "over 2.5", "HISS": "over 2.5", "r²SCAN": "over 2.5"}, "Marcus's_barrier_eV": {"HSE06": "over 2.5", "DD-r²SCAN": "over 2.5", "HISS": "over 2.5", "r²SCAN": "over 2.5"}, "emitted_light_eV": {"HSE06": 5.07, "DD-r²SCAN": 7.0, "HISS": 5.96, "r²SCAN": 4.31}, "its_width_at_0_K_eV": {"HSE06": 0.71, "DD-r²SCAN": 0.74, "HISS": 0.73, "r²SCAN": 0.68}, "absorbed_light_that_frees_the_carrier_eV": {"HSE06": 7.34, "DD-r²SCAN": 9.54, "HISS": 8.43, "r²SCAN": 6.34}, "doubts_on_the_cross_section": "In HSE06 the capture releases over three times its relaxation energy, where one vibration gives far too little, and other routes usually take over. An attractive centre often captures much faster through its hydrogen-like states.", "direct_multiphonon_cross_section_at_300_K_cm²": {"HSE06": "under 1e-24", "DD-r²SCAN": "under 1e-24", "HISS": "under 1e-24", "r²SCAN": "under 1e-24"}, "in_HSE06": {"coupling_eV_per_u½Å": 0.03, "coupling_taken_at": "Cr_Si(0)", "Sommerfeld_factor_at_300_K": 25.0}}, "hole_capture": {"reaction": "Cr_Si(0) + h⁺ → Cr_Si(+1)", "centre": "neutral", "energy_released_eV": {"HSE06": 1.58, "DD-r²SCAN": 2.27, "HISS": 1.75, "r²SCAN": 1.24}, "barrier_rests_on_an_extended_curve_in": "DD-r²SCAN and r²SCAN", "barrier_on_the_curves_eV": {"HSE06": 0.06, "HISS": 0.07, "r²SCAN": 0.02}, "Marcus's_barrier_eV": {"HSE06": 0.04, "DD-r²SCAN": 0.2, "HISS": 0.05, "r²SCAN": 0.01}, "emitted_light_eV": {"HSE06": 0.48, "DD-r²SCAN": 1.04, "HISS": 0.55, "r²SCAN": 0.27}, "its_width_at_0_K_eV": {"DD-r²SCAN": 0.7}, "absorbed_light_that_frees_the_carrier_eV": {"HSE06": 2.75, "DD-r²SCAN": 3.58, "HISS": 3.02, "r²SCAN": 2.29}, "doubts_on_the_cross_section": "With the coupling at Cr_Si(0) instead, HSE06 gives 1.2e-17 cm².", "direct_multiphonon_cross_section_at_300_K_cm²": {"HSE06": 3.1e-16, "DD-r²SCAN": 1.5e-17, "HISS": 2.8e-16, "r²SCAN": 6.1e-16}, "its_range_among_the_hybrids_in_decades": 1.3, "in_HSE06": {"coupling_eV_per_u½Å": 0.01, "coupling_taken_at": "Cr_Si(+1)", "Sommerfeld_factor_at_300_K": 1.0, "coefficient_at_300_K_cm³_per_s": 1.8e-09, "cross_section_cm²": {"150 K": 4e-16, "450 K": 2.9e-16}, "its_activation_energy_near_300_K_eV": -0.01}}, "agreement_between_methods": {"the_level_lies": {"in the gap's lower half": "HSE06, DD-r²SCAN, HISS and r²SCAN"}, "the_lower_barrier_on_the_curves_is": {"the hole's": "HSE06, DD-r²SCAN, HISS and r²SCAN"}, "the_electron's_capture_is": {"inverted": "HSE06, DD-r²SCAN, HISS and r²SCAN"}, "the_hole's_capture_is": {"inverted": "HSE06, DD-r²SCAN, HISS and r²SCAN"}, "range_of_λ_among_the_hybrids_as_percent_of_its_mean": 11}, "atoms_in_HSE06": {"orbital_that_takes_the_carrier": "By Löwdin's projections at x = 0.5 and one k-point, which can make like atoms differ, it has 59% on Cr1 (mostly d), 10% on O1 (mostly p), 10% on O2 (mostly p), 8% on O3 (mostly p) and 8% on O4 (mostly p), and 0% on the half of the atoms that is furthest from the defect.", "bonds_and_near_distances_that_change_most_Å_from_+1_to_0": ["O2–Cr1 1.671 → 1.739", "O1–Cr1 1.671 → 1.739", "O1–Si2 1.685 → 1.618", "Si1–O2 1.685 → 1.619", "O4–Cr1 1.679 → 1.740", "O3–Cr1 1.678 → 1.740"], "columns": "atom | place at x = 0, in Å from the defect's middle | move to x = 1, in Å | moments at x = 0 and 1, in μB | Bader charges likewise", "nearest_atoms": ["Cr1 | 0.00 0.00 0.00 | 0.00 0.01 0.00 | 0.90 1.74 | 2.28 2.17", "O1 | -0.58 1.45 -0.59 | 0.01 0.07 -0.04 | 0.01 0.06 | -1.20 -1.38", "O2 | 1.55 0.23 0.59 | 0.05 0.05 0.04 | 0.01 0.06 | -1.19 -1.37", "O3 | 0.07 -1.16 -1.21 | -0.06 -0.01 -0.07 | 0.03 0.05 | -1.22 -1.38", "O4 | -1.04 -0.52 1.21 | 0.02 -0.05 0.07 | 0.03 0.05 | -1.22 -1.38", "Si1 | 2.52 -0.31 1.85 | -0.01 0.02 -0.02 | 0.00 0.01 | 3.34 3.34", "Si2 | -1.54 2.03 -1.85 | 0.01 0.01 0.01 | 0.00 0.01 | 3.34 3.34", "O5 | -0.55 2.61 -2.96 | -0.06 0.01 -0.07 | 0.00 0.00 | -1.67 -1.67"]}, "curves_in_HSE06": {"columns": "x | Q in u½Å | the cell's energy in eV above its own minimum, of Cr_Si(+1) | of Cr_Si(0). Brackets mark a point that the curve leaves out, as one charge's electrons are changing their state there or before it, and a dash one that wasn't obtained.", "points": ["-1.76 | -2.57 | 2.607 | 6.498", "-1.31 | -1.90 | 1.406 | 4.494", "-0.86 | -1.26 | 0.605 | 2.918", "-0.42 | -0.62 | 0.143 | 1.696", "0.00 | 0.00 | 0.000 | 0.835", "0.25 | 0.36 | 0.049 | 0.469", "0.50 | 0.73 | 0.195 | 0.208", "0.75 | 1.09 | 0.435 | 0.052", "1.00 | 1.46 | 0.767 | 0.000", "1.41 | 2.06 | 1.501 | 0.140", "1.85 | 2.70 | (2.397) | 0.599", "2.30 | 3.36 | – | 1.399", "2.78 | 4.05 | – | 2.599"]}, "host_crystal": {"primitive_cell_Å": ["4.9192 0.0000 0.0000", "-2.4596 4.2602 0.0000", "0.0000 0.0000 5.4160"], "supercell_matrix": [[-2, 1, 0], [-2, -3, 0], [2, 1, 2]], "nearest_image_Å": 13, "means_over_directions_in_r²SCAN": {"optical_permittivity": 2.4, "static_permittivity": 4.5, "mean_longitudinal_optical_phonon_meV": 124}, "masses_of_one_band_and_valley_in_HSE06": {"electron": {"density_of_states": 0.49, "harmonic_mean": 0.49}, "hole": {"density_of_states": 4.2, "harmonic_mean": 3.0}}}, "notes_on_the_results": {"notes_with_values_in_HSE06_unless_they_name_another_method": ["A level that involves a strongly relaxed state can depend on the cell. "]}, "run_times": ["HSE06 relaxation and search for lower electronic states in our DFT code, 3 runs (144 atoms): 18 to 28 s each on one H200.", "HSE06 in our DFT code: both charges' relaxations, the points of both curves, and the searches for lower electronic states (144 atoms): 174 s on one H200.", "HSE06 relaxation of the perfect supercell, and band edges in the primitive cell, in our DFT code (144 atoms): 15 s on one H200.", "HSE06 electron–phonon couplings with the band edges in our DFT code (144 atoms): 130 s on one H200.", "DD-r²SCAN in our DFT code: both charges' relaxations, the points of both curves, and the searches for lower electronic states (144 atoms): 256 s on one H200.", "DD-r²SCAN relaxation of the perfect supercell, and band edges in the primitive cell, in our DFT code (144 atoms): 14 s on one H200.", "HISS in our DFT code: both charges' relaxations, the points of both curves, and the searches for lower electronic states (144 atoms): 199 s on one H200.", "HISS relaxation of the perfect supercell, and band edges in the primitive cell, in our DFT code (144 atoms): 24 s on one H200.", "r²SCAN in our DFT code: both charges' relaxations, the points of both curves, and the searches for lower electronic states (144 atoms): 567 s on 32 vCPUs (Intel Xeon).", "r²SCAN relaxation of the perfect supercell, and band edges in the primitive cell, in our DFT code (144 atoms): 10 s on 32 vCPUs (AMD EPYC)."]}